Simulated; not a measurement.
{"material": "amorphous SiO₂/largely crystalline HfO₂ with an oxide layer of 75% Al and 25% P", "family": "dipole layers between amorphous silica and largely crystalline hafnia", "design": {"dopant": "Al", "codopant": "P", "share": 25}, "added_cations_1e14_per_cm2": {"Al": 5.44, "P": 1.81}, "method": "Learned potentials made this structure. NEP89 quenched the two films, and PET-MAD relaxed them, and then, with every mass set to 25 u, melted the middle of the stack at 5000 K, held it at 3200 K for 4.5 ps, cooled it to 1400 K in 9 ps and then to 100 K, and relaxed it. r²SCAN in our DFT code at 500 eV (PAW, Γ point, dipole correction) then relaxed it for up to 12 steps, towards 0.12 eV/Å. Atoms tagged 0 stayed where the potentials put them, and those tagged 2 moved as one body. The undoped stacks' and crystalline oxides' values were calculated beforehand in our DFT code, with the same PAW files. A threshold shift is the vacuum step of a blank, which is the same stack with a layer of HfO₂, less this stack's. In trials with P alone, no chain of bonds joined the silica to the hafnia in 3 of 16 cells. The shift of such a cell is that of two separate faces with the oxide between them, and not of a bonded gate stack.", "check_against_measurements": {"summary": "This method missed its check against measured shifts twice. At first, against the stack with no layer, only three of La, Al, Y, Mg and Sc had the right sign, where four were asked. The blank was brought in after that, and Ti, Ta, Sr and three lanthanides were tried, the last with Y standing in for them in the melt. Differences between layers were then 0.32 V off (root mean square), where 0.25 was allowed and predicting no change gives 0.44. Against the blank, ten of the 11 shifts were too negative, and two of the three measured as positive weren't reproduced. The most negative shift was about twice the largest reported for it, and for the four new elements with negative measured shifts, differences were no better than predicting none. So the check supports a large change's direction, and not its size. Most measured doses are unknown, and two values are inferred from abstracts. The other elements, and the gap, thickness and energy, are unchecked.", "properties": {"threshold shift": {"bar": "missed, with differences between layers 0.32 V off, where 0.25 was allowed and predicting no change gives 0.44, and two of three measured positive shifts not reproduced", "least_change_taken_as_resolved": "0.75 V"}}}, "limits": "There is no silicon channel, gate metal or fixed charge, and the layer was put at the interface by hand. The potentials have no explicit long-range electrostatics. PET-MAD's energies favour large dipoles more than r²SCAN's do, so it probably exaggerates differences between layers. The slab's free faces can set its gap. The melt's height is fixed by an assumed volume for each oxide, which the added thickness mostly repeats.", "zero_of_the_shifts": "The blank only adds HfO₂ to HfO₂, which should shift nothing, yet its vacuum step lies 0.26 ± 0.05 V from that of the stack with no layer, for an unknown cause. So the zero of these shifts is unsure by about that much, and those from the blank were mostly more negative than the measured ones.", "cells": 127, "threshold_shift_V": {"mean": 0.041, "standard_error": 0.094}, "added_thickness_angstrom": {"mean": 2.421, "standard_error": 0.023}, "slab_gap_r2SCAN_plus_HSE06_opening_eV": {"mean": 4.879, "standard_error": 0.065}, "energy_per_cation_from_crystalline_oxide_eV": {"mean": 0.06, "standard_error": 0.03}, "single_cells_shifts_V": [1.48, 0.96, 0.23, -0.68, 0.76, 1.35, 1.12, -0.14, -1.9, -2.1, -1.39, 0.76, -1.3, -0.44, 1.01, -0.18, 0.13, -0.6, 0.9, -0.6, 0.68, -1.03, 0.5, -0.89, 0.07, 0.87, -0.15, -1.45, 0.3, 0.23, 0.74, -0.35, -0.49, 0.36, 0.19, 0.61, -0.62, -1.23, 0.61, 2.23, 0.38, 0.68, 1.03, 1.97, -2.18, 1.51, 1.44, 2.33, -0.01, -1.65, 0.1, 1.32, 1.05, 0.64, 2.65, 1.16, 0.05, -0.68, -1.19, -0.21, -0.79, 0.6, 3.31, 0.71, -0.19, -1.08, 1.37, 0.15, -0.0, 0.45, 0.05, 1.19, -1.55, -1.04, -0.48, 0.36, -1.03, 0.58, -0.97, 0.09, -0.2, -1.23, -0.59, -0.95, 0.05, 0.53, -3.05, 1.39, 0.22, -0.28, -1.56, -0.4, 0.45, 0.38, 1.71, 1.28, -0.94, -0.15, -0.54, -2.09, -0.55, -0.6, -0.4, -1.26, 0.04, 0.17, 0.09, 0.78, 1.36, -0.56, 0.52, 0.2, 1.06, 0.42, -0.72, -0.13, -0.91, 1.18, -1.95, 0.77, -0.07, 0.32, -1.49, 0.57, -0.42, 0.0, 0.09], "report": "Means over 127 cells, each ± its standard error. Learned potentials melted, quenched and relaxed them, and r²SCAN relaxed their middles further.\nLeft out: 1 because an atom of the melt reached an outer face.\nThreshold shift from the blank: +0.04 ± 0.09 V. Single cells scatter by 1.06 V, with quartiles of −0.60, +0.09 and +0.70 V.\nThat is a dipole of +0.01 ± 0.03 D for each added cation, counted positive where the hafnia's side is positive.\nFrom the stack with no layer, the shift would be +0.30 ± 0.09 V. The check against measurements didn't settle which zero is better.\nFormal ionic charges on the same atoms, with no electronic screening, would give −0.06 ± 0.27 V from the blank.\nIn 4 of the cells, HSE06 at fixed atoms moves the shift by +0.02 ± 0.00 V. That isn't included.\nMeasured with Al alone, in other stacks: +40 mV for each 10¹⁴/cm² (Suarez-Segovia et al., IEEE Electron Device Letters), and +0.12 V for 0.56 nm of its oxide (Zheng et al., IEEE Transactions on Electron Devices, 2022).\nNo measured shift was compared for P.\nAl: effective coordination number 4.1, with Al–O bonds of 1.79 Å. Of its oxygens, 32% also bind Si and 54% Hf. Its depths have a standard deviation of 1.8 Å.\nP: effective coordination number 4.0, with P–O bonds of 1.54 Å. Of its oxygens, 15% also bind Si and 49% Hf. Its depths have a standard deviation of 1.3 Å.\nAgainst the stack with no layer, Si–O–Si bridges change by −0.7 ± 0.2 a cell, and oxygens on just one Si by +1.5 ± 0.4. Against the blank, whose HfO₂ itself opens about two bridges, they change by +1.3 ± 0.2 and −2.6 ± 0.4.\nThickness added to the stack with no layer: +2.42 ± 0.02 Å. The melt was held 2.38 Å taller, by an assumed 32.9 Å³ for each added cation with its oxygen, so this thickness mostly repeats an input.\nGap of the whole slab: 4.88 ± 0.06 eV, against 5.09 in the blank. It is r²SCAN's mean of 3.78 eV, plus the 1.10 eV that HSE06 adds in 4 of the cells.\nIn r²SCAN the highest filled state lies 95% on O, with 27% in the two unmelted outer layers. In r²SCAN the lowest empty state lies 53% on Hf, 43% on O, with 64% in the two unmelted outer layers. A state's shares are as our DFT code divides it among the atoms, and another division would give other shares.\nEnergy to take in a cation from Al₂O₃ (space group 167, relaxed in r²SCAN in VASP) and P₂O₅ (space group 62, relaxed in r²SCAN in VASP): +0.06 ± 0.03 eV. It includes what the fast quench leaves in the glass.\nIn trials with P alone, no chain of bonds joined the silica to the hafnia in 3 of 16 cells. The shift of such a cell is that of two separate faces with the oxide between them, and not of a bonded gate stack.\nr²SCAN's root mean square force on the melted atoms was 0.21 eV/Å before it relaxed them. The largest force left in a cell has a median of 0.10 eV/Å, and is at most 0.93.", "run_times": ["melt and quench of 2 cells with the learned potential PET-MAD, 64 runs (166 atoms): 2,057 to 5,194 s each on 4 vCPUs (AMD EPYC, Intel Xeon).", "r²SCAN relaxation in our DFT code, 127 runs (166 atoms): 99 to 726 s each on 16 vCPUs (AMD EPYC, Intel Xeon).", "HSE06 single point in our DFT code, 4 runs (166 atoms): 439 to 823 s each on 16 vCPUs (AMD EPYC, Intel Xeon)."]}